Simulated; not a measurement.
{"formula": "SrCuN", "space_group": "Pnma", "property": "refractive index and optical absorption", "method": {"name": "r²SCAN by independent particles, moved to HSE06's gap, without excitons, local fields, phonons or spin–orbit coupling", "program": "dft", "known_error": "In our tests on 54 crystals with direct gaps over 1.2 eV, it missed the refractive index measured below the gap by 3% on average, while Abbe numbers were about a quarter too high, and absorption near the edge was often only half the measured."}, "notes": ["The onsets share the error of HSE06's gap. In our tests on 80 compounds of Cu or Ag, HSE06 missed the measured gap by 0.35 eV on average, and was usually too narrow."], "caution": "Some of these results are doubtful; see the notes after them.", "values": {"refractive_index_at_long_wavelengths": 2.75, "electronic_permittivity": 7.57, "refractive_index_at_589_nm": 3.3, "refractive_index_at_589_nm_by_polarisation": {"along a": 2.84, "along b": 3.29, "along c": 3.72}, "birefringence_at_long_wavelengths": 0.186, "birefringence_at_589_nm": 0.882, "abbe_number": null, "onset_of_direct_absorption_at_1_per_μm_eV": 1.24, "onset_above_band_gap_eV": 0.09, "onset_of_direct_absorption_at_10_per_μm_eV": 1.94, "direct_absorption_at_589_nm_per_μm": 16, "efficiency_of_an_ideal_solar_cell_0.5_μm_thick_by_direct_absorption_percent": 29.9}, "structure": {"cell": {"a": 9.035, "b": 13.188, "c": 5.362}, "sites": [["Sr", "4c", 0.0199, 0.25, 0.0032], ["Sr", "8d", 0.1613, 0.5863, 0.5169], ["Cu", "4a", 0, 0, 0], ["Cu", "8d", 0.176, 0.1572, 0.5166], ["N", "4c", 0.2557, 0.25, 0.2878], ["N", "8d", 0.0868, 0.0803, 0.7611]], "relaxed_in": "r²SCAN", "starting_structure": "a measured one from the Crystallography Open Database"}, "ground_state": {"method": "r²SCAN", "program": "dft", "energy_above_hull_meV_per_atom": 0, "magnetic_order": "none"}, "notes_on_the_results": {"notes": ["Every transition is moved up by 0.80 eV, which makes the least direct gap 1.15 eV, as in HSE06. That is also its band gap.", "The transition across r²SCAN's least direct gap, at Γ, is weak: its Kane energy 2|p|²/m is 0.09 eV, as a mean over polarisations (0.26 along a, 0.00 along b and 0.00 along c). The first transition at that point whose mean Kane energy is 1 eV or more lies 1.19 eV higher.", "Some polarisation reaches 1 per μm at 1.19 eV, and at 1.40 eV all of them do, a spread of 0.21 eV. By axis, it is first reached at 1.19 eV along a, 1.23 eV along b and 1.40 eV along c.", "Up to 8 eV, the mean ε₂, smoothed, has a peak of 6.7 at 4.5 eV.", "Light of 589 nm lies above the direct gap, so the index there is the real part of a complex one, which we haven't tested and which can change fast with the wavelength. The mean index doesn't rise from 656 nm to 486, where it is 3.35 and 3.00, so it has no Abbe number.", "Sunlight (AM1.5G) offers 42.2 mA/cm² above the band gap of 1.15 eV, of which a film 500 nm thick on a mirror, with no reflection at its front, absorbs 37.9. With only the radiative loss of a perfect absorber with that gap, a film's efficiency would be 29.9%. That is as uncertain as the absorption near the edge.", "The shift exceeds the gap that it corrects, so the strength of the absorption near the edge is uncertain.", "The remaining notes are on the crystal's structure and ground state.", "In r²SCAN, a gap as narrow as this crystal's is often half the real one, or less."]}, "run_times": {"this_property": ["HSE06 single point with band energies (36 atoms, 30 k-points, bands at 6 k-points): 90 s on 32 vCPUs (AMD EPYC).", "r²SCAN single point with independent-particle optics, 2 runs (36 atoms, 60 k-points): 45 s (1 k-point for the optics, 103 empty bands) and 19 min (187 empty bands) on 16 vCPUs (AMD EPYC).", "Together these used 6.0 vCPU-hours."]}}